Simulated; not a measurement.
{"formula": "InAlSb2", "space_group": "I-42d", "property": "core-level binding energy in X-ray photoemission", "of": {"line": "Sb 3d5/2"}, "method": {"name": "HSE06 without the valence electrons' spin–orbit coupling, with a core electron taken out of one atom in a supercell of 64 atoms, and the valence electrons relaxed (ΔSCF)", "program": "dft", "known_error": "In our tests without moments, this calculation in HSE06 put 15 measured lines of elements past Ti too low by 0.4 to 2.8 eV, so only differences between one element's crystals should be set against measurements."}, "notes": ["The hole leaves the supercell charged. The DFT code adds 0.14 eV for its periodic images, with the electrons' permittivity of 11.8 to 12.0 that it gives in r²SCAN.", "Counted from the valence band's top, an energy tells as much of that top as of the atom's charge, and a spectrum that is counted from the Fermi level would lie higher.", "If the valence band's top is mainly of the p states of Sb, spin–orbit coupling would raise it, and the energy with it, by tenths of an eV.", "The energies are the calculation's own, with no measured line to set their scale. In the supercell, the DFT code's search for a lower state of the electrons was off. Satellites, vibrations and surfaces are left out.", "The remaining notes are on the crystal's structure and ground state.", "Without spin–orbit coupling, a narrow gap in r²SCAN+rVV10 of a compound of Sb, Te, Hg or Tl can be too wide as well as too narrow.", "With spin–orbit coupling a gap in r²SCAN+rVV10 is usually too narrow, so it needn't be nearer the real one than the gap without."], "values": {"binding_energy_from_the_valence_band_top_eV": 524.64, "counted_from": "the valence band's top"}, "structure": {"cell": {"a": 6.335, "c": 12.634}, "sites": [["In", "4a", 0, 0, 0], ["Al", "4b", 0, 0, 0.5], ["Sb", "8d", 0.271, 0.25, 0.125]], "relaxed_in": "r²SCAN+rVV10", "starting_structure": "a calculated one from the Alexandria database"}, "ground_state": {"method": "r²SCAN+rVV10", "program": "dft", "energy_above_hull_meV_per_atom": 0, "magnetic_order": "none"}, "notes_on_the_results": {"notes": ["The same calculation in plain r²SCAN gives 527.37 eV. Part of that difference is the core's own, and alike in all of the element's crystals."]}, "run_times": {"this_property": ["HSE06 single point (8 atoms, 72 k-points): 25 s on 16 vCPUs (AMD EPYC).", "r²SCAN DFPT permittivity and Born charges with their ground state (8 atoms, 147 k-points, 8×8×8 k-mesh for the density and further k-points of its own for the field's response): 43 s on 16 vCPUs (AMD EPYC).", "pydefect, image-charge correction: 3 s on 4 vCPUs (Intel Xeon).", "HSE06 ΔSCF core-level binding energy from a ground state and a spin-polarised core-hole run (64 atoms, 9 k-points): 81 min on 32 vCPUs (Intel Xeon).", "r²SCAN+rVV10 single point (8 atoms, 72 k-points): 6 s on 4 vCPUs (AMD EPYC).", "r²SCAN single point (8 atoms, 72 k-points): 8 s on 4 vCPUs (AMD EPYC).", "r²SCAN ΔSCF core-level binding energy from a ground state and a spin-polarised core-hole run (64 atoms, 9 k-points): 4.2 min on 16 vCPUs (AMD EPYC).", "Together these used 45 vCPU-hours."]}}